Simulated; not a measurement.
{"formula": "CuMoO3F2", "space_group": "P2_1/m", "property": "infrared spectrum", "method": {"name": "r²SCAN, from the harmonic vibrations at Γ and the Born charges, with those charges from Berry phases, and with the electronic permittivity in HSE06", "program": "dft", "known_error": "In our tests of r²SCAN on 200 measured infrared and Raman lines of 41 crystals, half of the frequencies were within 1.6% and nine in ten within 7%, soft ones worst, but no intensity was compared with a measurement; none of those tests was on a magnet."}, "notes": ["In our tests HSE06's electronic permittivity was 5% below the measured one in MnO, and 7 to 25% below PBEsol+U's in four oxides.", "By symmetry, the optical modes are 10Ag + 8Bg, seen in Raman spectra alone; and 10Au + 11Bu, seen in infrared spectra alone.", "Only a few kinds of bond are examined in naming a mode's motion, so it may also stretch others.", "The lines are at their harmonic, transverse frequencies. Stability away from Γ wasn't calculated. Intensities are areas, averaged over directions and for a mole of the formula as it's written. A relative one has the largest as 100, and is null where symmetry forbids the line. Brackets give the direction of the field that is absorbed. Only the main shares of the kinetic energy are given.", "The remaining notes are on the crystal's structure and ground state.", "r²SCAN can choose the wrong magnetic order, or give one to a crystal that really has none."], "caution": "The crystal's structure or ground state is in some doubt; see the notes after the results.", "structure": {"cell": {"a": 3.656, "b": 9.633, "c": 5.223, "beta": 105.74}, "sites": [["Cu", "2a", 0, 0, 0], ["Mo", "2e", 0.2147, 0.25, 0.5277], ["O", "2e", 0.7442, 0.25, 0.6191], ["O", "4f", 0.1247, 0.1106, 0.3097], ["F", "4f", 0.3402, 0.1085, 0.8577]], "relaxed_in": "r²SCAN", "starting_structure": "a calculated one from the Open Quantum Materials Database"}, "values": {"infrared_active_lines": 21, "strongest_line_cm-1": 555, "its_intensity_km_per_mol": 2298, "total_intensity_km_per_mol": 7872, "highest_polar_longitudinal_frequency_cm-1": 1020, "lines": [{"frequency_cm-1": 44, "symmetry": "Bg", "relative_intensity": null, "raman_active": true, "kinetic_energy": "O 50%, F 34%, Mo 17%"}, {"frequency_cm-1": 67, "symmetry": "Ag", "relative_intensity": null, "raman_active": true, "kinetic_energy": "Mo 86%"}, {"frequency_cm-1": 84, "symmetry": "Au (∥ b)", "relative_intensity": 0, "raman_active": false, "kinetic_energy": "Cu 64%, O 22%"}, {"frequency_cm-1": 98, "symmetry": "Bu (⊥ b)", "relative_intensity": 18, "raman_active": false, "kinetic_energy": "Cu 48%, Mo 47%"}, {"frequency_cm-1": 121, "symmetry": "Au (∥ b)", "relative_intensity": 0, "raman_active": false, "kinetic_energy": "Cu 46%, O 28%, F 25%"}, {"frequency_cm-1": 140, "symmetry": "Ag", "relative_intensity": null, "raman_active": true, "kinetic_energy": "Mo 44%, F 29%, O 27%"}, {"frequency_cm-1": 151, "symmetry": "Bu (⊥ b)", "relative_intensity": 31, "raman_active": false, "kinetic_energy": "Cu 60%, F 22%"}, {"frequency_cm-1": 161, "symmetry": "Bg", "relative_intensity": null, "raman_active": true, "kinetic_energy": "F 41%, Mo 38%, O 21%"}, {"frequency_cm-1": 184, "symmetry": "Au (∥ b)", "relative_intensity": 0, "raman_active": false, "kinetic_energy": "Cu 42%, F 31%, O 19%"}, {"frequency_cm-1": 189, "symmetry": "Ag", "relative_intensity": null, "raman_active": true, "kinetic_energy": "F 59%, O 26%"}, {"frequency_cm-1": 215, "symmetry": "Au (∥ b)", "relative_intensity": 12, "raman_active": false, "kinetic_energy": "F 61%, Cu 21%"}, {"frequency_cm-1": 216, "symmetry": "Bg", "relative_intensity": null, "raman_active": true, "kinetic_energy": "O 81%, F 18%"}, {"frequency_cm-1": 220, "symmetry": "Bu (⊥ b)", "relative_intensity": 7, "raman_active": false, "kinetic_energy": "F 72%"}, {"frequency_cm-1": 247, "symmetry": "Au (∥ b)", "relative_intensity": 0, "raman_active": false, "kinetic_energy": "O 62%, F 29%"}, {"frequency_cm-1": 249, "symmetry": "Ag", "relative_intensity": null, "raman_active": true, "kinetic_energy": "F 49%, O 42%"}, {"frequency_cm-1": 278, "symmetry": "Bg", "relative_intensity": null, "raman_active": true, "kinetic_energy": "O 70%, F 30%"}, {"frequency_cm-1": 284, "symmetry": "Bu (⊥ b)", "relative_intensity": 38, "raman_active": false, "kinetic_energy": "O 58%, Cu 26%"}, {"frequency_cm-1": 287, "symmetry": "Au (∥ b)", "relative_intensity": 0, "raman_active": false, "kinetic_energy": "O 88%"}, {"frequency_cm-1": 293, "symmetry": "Bu (⊥ b)", "relative_intensity": 13, "raman_active": false, "kinetic_energy": "Cu 45%, F 41%"}, {"frequency_cm-1": 295, "symmetry": "Ag", "relative_intensity": null, "raman_active": true, "kinetic_energy": "O 51%, F 47%"}, {"frequency_cm-1": 306, "symmetry": "Bg", "relative_intensity": null, "raman_active": true, "kinetic_energy": "F 74%, O 21%"}, {"frequency_cm-1": 322, "symmetry": "Au (∥ b)", "relative_intensity": 0, "raman_active": false, "kinetic_energy": "F 43%, Cu 35%, O 18%"}, {"frequency_cm-1": 327, "symmetry": "Bu (⊥ b)", "relative_intensity": 0, "raman_active": false, "kinetic_energy": "O 37%, F 32%, Cu 21%"}, {"frequency_cm-1": 348, "symmetry": "Bg", "relative_intensity": null, "raman_active": true, "kinetic_energy": "O 58%, F 21%, Mo 21%"}, {"frequency_cm-1": 367, "symmetry": "Au (∥ b)", "relative_intensity": 4, "raman_active": false, "kinetic_energy": "O 33%, Cu 30%, Mo 24%"}, {"frequency_cm-1": 383, "symmetry": "Ag", "relative_intensity": null, "raman_active": true, "kinetic_energy": "O 85%, F 15%"}, {"frequency_cm-1": 390, "symmetry": "Bu (⊥ b)", "relative_intensity": 0, "raman_active": false, "kinetic_energy": "O 81%"}, {"frequency_cm-1": 394, "symmetry": "Ag", "relative_intensity": null, "raman_active": true, "kinetic_energy": "O 49%, Mo 37%"}, {"frequency_cm-1": 405, "symmetry": "Bu (⊥ b)", "relative_intensity": 15, "raman_active": false, "kinetic_energy": "O 56%, Mo 32%"}, {"frequency_cm-1": 447, "symmetry": "Bg", "relative_intensity": null, "raman_active": true, "kinetic_energy": "F 82%, O 16%"}, {"frequency_cm-1": 451, "symmetry": "Ag", "relative_intensity": null, "raman_active": true, "kinetic_energy": "F 72%, O 27%"}, {"frequency_cm-1": 456, "symmetry": "Au (∥ b)", "relative_intensity": 5, "raman_active": false, "kinetic_energy": "F 68%, Cu 18%"}, {"frequency_cm-1": 474, "symmetry": "Bu (⊥ b)", "relative_intensity": 25, "raman_active": false, "kinetic_energy": "F 63%, O 22%"}, {"frequency_cm-1": 553, "symmetry": "Ag", "relative_intensity": null, "raman_active": true, "kinetic_energy": "O 90%", "motion": "stretches Mo–O"}, {"frequency_cm-1": 555, "symmetry": "Bu (⊥ b)", "relative_intensity": 100, "raman_active": false, "kinetic_energy": "O 84%", "motion": "stretches Mo–O"}, {"frequency_cm-1": 893, "symmetry": "Au (∥ b)", "relative_intensity": 52, "raman_active": false, "kinetic_energy": "O 87%", "motion": "stretches Mo–O"}, {"frequency_cm-1": 965, "symmetry": "Ag", "relative_intensity": null, "raman_active": true, "kinetic_energy": "O 92%", "motion": "stretches Mo–O"}, {"frequency_cm-1": 972, "symmetry": "Bg", "relative_intensity": null, "raman_active": true, "kinetic_energy": "O 84%, Mo 16%", "motion": "stretches Mo–O"}, {"frequency_cm-1": 978, "symmetry": "Bu (⊥ b)", "relative_intensity": 18, "raman_active": false, "kinetic_energy": "O 91%", "motion": "stretches Mo–O"}]}, "ground_state": {"method": "r²SCAN", "program": "dft", "energy_above_hull_meV_per_atom": 0, "magnetic_order": "antiferromagnetic"}, "notes_on_the_results": {"notes": ["The Born charges, as means over directions and each element's atoms, are 2.31 for Cu, 6.94 for Mo, −2.13 for O and −1.44 for F. A line's dipole needn't follow from the mean Born charges, since their principal values run from 1.76 to 2.68 for Cu, from 4.87 to 10.03 for Mo, from −7.70 to −0.65 for O and from −2.44 to −0.64 for F.", "The remaining notes are on the crystal's structure and ground state.", "Without a U, the gap in r²SCAN of a compound with moments on an open d shell can be several times too narrow."]}, "run_times": {"this_property": ["r²SCAN finite-difference Γ-point phonons with their ground state (28 atoms, 40 k-points, spin-polarised): 10 min on 16 vCPUs (Intel Xeon).", "r²SCAN single point with Berry-phase polarisation, 24 runs (28 atoms, 72 k-points, spin-polarised): 17 to 99 s each on 16 vCPUs (Intel Xeon), summing to 25 min.", "HSE06 single point (28 atoms, 12 k-points, spin-polarised): 51 s on 16 vCPUs (Intel Xeon).", "HSE06 DFPT permittivity and Born charges with their ground state (28 atoms, 12 k-points, further k-points of its own for the field's response, spin-polarised): 8.3 min on 32 vCPUs (Intel Xeon).", "Together these used 14 vCPU-hours."]}}